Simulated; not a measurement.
{"formula": "Pb2CdBr6", "space_group": "P-3", "property": "refractive index and optical absorption", "method": {"name": "r²SCAN+rVV10 by independent particles, moved to HSE06's gap, without excitons, local fields, phonons or spin–orbit coupling", "program": "dft", "known_error": "In our tests on 54 crystals with direct gaps over 1.2 eV, it missed the refractive index measured below the gap by 3% on average, while Abbe numbers were about a quarter too high, and absorption near the edge was often only half the measured."}, "notes": ["Local fields would lower the index and the absorption most for light polarised perpendicular to its layers. In our tests on four layered semiconductors, that index less the one within the layers was 0.2 to 0.6 too high, so a large birefringence may be half the real one, and a small one many times too small or of the wrong sign. If p, d or f levels of Pb form a band edge, spin–orbit coupling mixes them, which can brighten a weak or forbidden transition, though not one that parity forbids.", "The onsets share the error of HSE06's gap. In our tests on 56 compounds of Tl, Pb or Bi, HSE06 without spin–orbit coupling missed the measured gap by 0.5 eV on average, and was usually too wide.", "If this is a halide perovskite, its gap with the coupling is far too narrow: in our tests by 0.5 eV with germanium, and in static cubic cells by 1.1 to 2.1 with tin and 1.5 with lead.", "Coordinates of k are in the reciprocal axes of the conventional cell.", "The remaining notes are on the crystal's structure and ground state.", "Without spin–orbit coupling, the gap in r²SCAN+rVV10 of a halide of Tl or Pb is typically about 10% too narrow.", "With spin–orbit coupling a gap in r²SCAN+rVV10 is usually too narrow, so it needn't be nearer the real one than the gap without."], "caution": "Some of these results are doubtful; see the notes after them.", "structure": {"cell": {"a": 7.454, "c": 5.845}, "sites": [["Pb", "2d", "1/3", "2/3", 0.0929], ["Cd", "1a", 0, 0, 0], ["Br", "6g", 0.0723, 0.3475, 0.7465]], "relaxed_in": "r²SCAN+rVV10", "starting_structure": "a calculated one, made by putting other elements into a structure from the Materials Project or the Crystallography Open Database and relaxing it with the learned potential PET-OMat"}, "values": {"refractive_index_at_long_wavelengths": 2.18, "electronic_permittivity": 4.77, "refractive_index_at_589_nm": 2.28, "refractive_index_at_589_nm_by_polarisation": {"across c": 2.31, "along c": 2.21}, "birefringence_at_long_wavelengths": 0.091, "birefringence_at_589_nm": 0.105, "abbe_number": 17, "onset_of_direct_absorption_at_1_per_μm_eV": 4.0, "onset_above_band_gap_eV": 0.06, "onset_of_direct_absorption_at_10_per_μm_eV": 4.48, "direct_absorption_at_589_nm_per_μm": 0, "efficiency_of_an_ideal_solar_cell_0.5_μm_thick_by_direct_absorption_percent": 0.0}, "ground_state": {"method": "r²SCAN+rVV10", "program": "dft", "energy_above_hull_meV_per_atom": 28, "magnetic_order": "none"}, "notes_on_the_results": {"notes": ["Every transition is moved up by 0.53 eV, which makes the least direct gap 3.98 eV, as in HSE06. The band gap in HSE06 is 3.94 eV, and without phonons nothing is absorbed between the two.", "The transition across r²SCAN+rVV10's least direct gap, at a point near k = (0, 0, 0.29), is weak: its Kane energy 2|p|²/m is 0.58 eV, as a mean over polarisations (0.00 across c and 1.7 along c). The first transition at that point whose mean Kane energy is 1 eV or more lies 0.74 eV higher.", "The polarisations' onsets lie close together: their spread, from where one reaches 1 per μm to where all do, is 0.06 eV.", "Up to 11 eV, the mean ε₂, smoothed by 0.1 eV, has peaks of 11 at 5.7 eV and 4.1 at 8.8 eV.", "Spin–orbit coupling, which is left out, narrows the least direct gap by 0.52 eV, and may move the onsets by as much.", "The remaining notes are on the crystal's structure and ground state.", "The crystal's relaxation moved far from the starting structure."]}, "run_times": {"this_property": ["HSE06 single point with band energies (9 atoms, 24 k-points, bands at 3 k-points): 30 s on 16 vCPUs (Intel Xeon).", "r²SCAN+rVV10 single point with independent-particle optics (9 atoms, 80 k-points, 95 bands, k·p interpolation between the k-points): 61 s on 4 vCPUs (Intel Xeon).", "r²SCAN+rVV10 single point with independent-particle optics (9 atoms, 80 k-points, 1 k-point for the optics, 21 empty bands): 30 s on 4 vCPUs (Intel Xeon).", "Together these used 14 vCPU-minutes."]}}